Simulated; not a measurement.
{"formula": "RbBiMnF6", "space_group": "P312", "property": "band gap", "method": {"name": "HSE06, without phonons or spin–orbit coupling, but for the values that name the coupling", "program": "dft", "known_error": "In our tests on 44 magnetic insulators of 3d metals, HSE06 missed the measured gap, mostly an edge of absorption, by 0.7 eV on average, and was usually too wide."}, "notes": ["The least direct gap is taken within one spin.", "Excitations within a partly filled d shell can absorb light far below this gap.", "That is with the moments along c, and is only an estimate, since a magnet's band edges may be other states in the two methods.", "The remaining notes are on the crystal's structure and ground state.", "r²SCAN+U can choose the wrong magnetic order, or give one to a crystal that really has none."], "caution": "The crystal's structure or ground state is in some doubt; see the notes after the results.", "values": {"band_gap_eV": 4.72, "gap_type": "indirect", "valence_top_at": "L", "conduction_bottom_at": "A", "least_direct_gap_eV": 4.76, "least_direct_gap_at": "A", "band_gap_with_spin_orbit_eV": 4.19, "sizes_of_the_largest_moments_within_atomic_spheres_μB": {"Mn": 4.29}}, "structure": {"cell": {"a": 5.976, "c": 5.786}, "sites": [["Rb", "1a", 0, 0, 0], ["Bi", "1d", "1/3", "2/3", 0.5], ["Mn", "1f", "2/3", "1/3", 0.5], ["F", "6l", 0.3867, 0.0172, 0.3002]], "relaxed_in": "r²SCAN+U (U = 1.7 eV on Mn)", "starting_structure": "a calculated one from the Alexandria database"}, "ground_state": {"method": "r²SCAN+U", "program": "dft", "energy_above_hull_meV_per_atom": 90, "band_gap_eV": 3.74, "band_gap_with_spin_orbit_eV": 3.21, "magnetic_order": "ferromagnetic", "kind_of_order_is_decided_in_this_method": false}, "notes_on_the_results": {"notes": ["Both edges belong to the majority spin.", "The gap with spin–orbit coupling is HSE06's, less the 0.53 eV that the coupling takes from the gap in r²SCAN+U on this structure.", "The remaining notes are on the crystal's structure and ground state.", "The magnetic order is undecided, since the lowest states are too close to rank with confidence.", "The gap depends on the order: in r²SCAN+U and on the same k-points, another state, with opposed spins and no net moment, has a gap that is 0.06 eV wider."]}, "run_times": {"this_property": ["HSE06 single point with band energies (9 atoms, 4×4×4 k-mesh, bands at 1 k-point, spin-polarised): 44 s on 16 vCPUs (Intel Xeon)."]}}